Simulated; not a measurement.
{"material": "amorphous Al₀.₉Zr₀.₁O₁.₃₃N₀.₁₅ on GaN", "family": "amorphous insulators on GaN and silicon carbide", "design": {"channel": "GaN", "host": "Al", "guest": "Zr", "share": 0.1, "nitrogen": 0.1}, "what": "one periodic stack of amorphous Al₀.₉Zr₀.₁O₁.₃₃N₀.₁₅ and GaN(0001), with two interfaces", "formula": "Al46Ga120Zr5H18N128O76", "method": "Quenched from the melt with the learned potential PET-MAD, and partly relaxed in r²SCAN with the channel's inner planes held. The barriers use this stack's line-up, HSE06 edges for the channel, and dielectric-dependent PBE0 edges for the vibrating glass. The channel is two mirrored halves, whose backs are capped with hydrogen and face each other across a gap.", "check_against_measurements": {"summary": "Barriers for holes were compared with 18 photoemission values from three groups, mostly of simple oxides on GaN. A change of insulator within one group's values was 0.63 eV off, against 1.03 eV for predicting no change, but among the metal oxides alone it was hardly better than predicting no change. Barriers for electrons failed the same check (1.6 eV off, no better than no change), and oxynitrides, the interface's own dipole and the other properties are unchecked.", "properties": {"barrier for holes": {"bar": "missed, with an error in a change of 0.63 eV, where 0.5 was allowed and predicting no change gives 1.03", "least_change_taken_as_resolved": "0.65 eV"}}, "failed": {"barrier for electrons": "an error in a change of 1.63 eV, against a bar of 0.50 and 1.60 for predicting no change"}}, "known_limit": "Against 12 measured cases on GaN and SiC, ten of this method's conduction edges were within about 0.8 eV, as often high as low. MgO's was about 3 eV too low, and that of an oxide of Al and Ti 1.5 eV too high. So a change in the barrier for electrons between insulators was no better than predicting none.", "caveats": ["By our own rule, a cell is partly crystallised if its cations' strongest Bragg peak is over half a perfect crystal's. Glassy ones have 0.15 to 0.4 of it, and some lie between.", "The hybrid's gaps of these glasses can miss those of real films by about 2 eV either way. Silica's is 9.9 eV against a measured 8.9 (Afanas'ev and Stesmans, 2000), and MgO's barriers on GaN are 2.3 eV for holes and 0.1 for electrons, against a measured 1.2 and 2.8 (Supardan and colleagues, 2019)."], "against_photoemission": "This very pair wasn't compared. In the check's Al₂O₃ on GaN, the insulator's conduction edge over the channel's valence edge is 0.13 eV above the median of 3 series of measurements (whose values span 0.8 eV), and the barrier for holes is within 0.1 eV of the median of 2 series of measurements (whose values span 0.8 eV). Nitrogen moves the valence edge, and this design may miss by another amount.", "quench_ps": 13.8, "partly_crystallised": false, "strongest_bragg_peak_of_the_cations": 0.169, "barriers_ev": {"electrons": 2.612, "holes": 0.76}, "r2scan_gap_at_one_k_point_ev": 0.76, "largest_force_left_ev_angstrom": 0.11, "structure_from_learned_potential": {"lattice_angstrom": [[9.567, 5.524, 0.0], [-9.567, 5.524, 0.0], [0.0, 0.0, 45.882]], "sites_fractional": [["Ga", 0.9969, 0.4987, 0.6124], ["Ga", 0.1659, 0.8276, 0.6123], ["Ga", 0.9959, 0.9993, 0.6134], ["Ga", 0.1631, 0.3331, 0.6097], ["Ga", 0.3375, 0.6612, 0.6089], ["Ga", 0.3251, 0.1616, 0.6099], ["Ga", 0.4998, 0.493, 0.6116], ["Ga", 0.669, 0.8339, 0.6088], ["Ga", 0.4987, 0.9972, 0.6086], ["Ga", 0.6583, 0.3243, 0.614], ["Ga", 0.8325, 0.6628, 0.6139], ["Ga", 0.8316, 0.1667, 0.6125], ["N", 0.1678, 0.6623, 0.5978], ["N", 0.328, 0.9955, 0.5969], ["N", 0.1603, 0.1627, 0.5973], ["N", 0.3356, 0.4957, 0.5968], ["N", 0.501, 0.8317, 0.5961], ["N", 0.4949, 0.3275, 0.5975], ["N", 0.6668, 0.6632, 0.5982], ["N", 0.834, 0.0004, 0.5971], ["N", 0.6647, 0.1646, 0.5972], ["N", 0.8261, 0.4937, 0.599], ["N", 0.9999, 0.8326, 0.5996], ["N", 0.997, 0.3339, 0.5972], ["Ga", 0.1662, 0.6658, 0.555], ["Ga", 0.332, 0.9991, 0.5545], ["Ga", 0.1653, 0.1656, 0.5548], ["Ga", 0.334, 0.4991, 0.5544], ["Ga", 0.5004, 0.8335, 0.5538], ["Ga", 0.5001, 0.3328, 0.555], ["Ga", 0.6672, 0.6657, 0.5552], ["Ga", 0.8344, 0.0011, 0.5548], ["Ga", 0.6673, 0.1675, 0.555], ["Ga", 0.8319, 0.4988, 0.556], ["Ga", 0.9999, 0.8335, 0.556], ["Ga", 0.9991, 0.3336, 0.555], ["N", 0.0, 0.5, 0.541], ["N", 0.1667, 0.8333, 0.541], ["N", 0.0, 0.0, 0.541], ["N", 0.1667, 0.3333, 0.541], ["N", 0.3333, 0.6667, 0.541], ["N", 0.3333, 0.1667, 0.541], ["N", 0.5, 0.5, 0.541], ["N", 0.6667, 0.8333, 0.541], ["N", 0.5, 0.0, 0.541], ["N", 0.6667, 0.3333, 0.541], ["N", 0.8333, 0.6667, 0.541], ["N", 0.8333, 0.1667, 0.541], ["Ga", 0.0, 0.5, 0.4983], ["Ga", 0.1667, 0.8333, 0.4983], ["Ga", 0.0, 0.0, 0.4983], ["Ga", 0.1667, 0.3333, 0.4983], ["Ga", 0.3333, 0.6667, 0.4983], ["Ga", 0.3333, 0.1667, 0.4983], ["Ga", 0.5, 0.5, 0.4983], ["Ga", 0.6667, 0.8333, 0.4983], ["Ga", 0.5, 0.0, 0.4983], ["Ga", 0.6667, 0.3333, 0.4983], ["Ga", 0.8333, 0.6667, 0.4983], ["Ga", 0.8333, 0.1667, 0.4983], ["N", 0.1667, 0.6667, 0.4844], ["N", 0.3333, 1.0, 0.4844], ["N", 0.1667, 0.1667, 0.4844], ["N", 0.3333, 0.5, 0.4844], ["N", 0.5, 0.8333, 0.4844], ["N", 0.5, 0.3333, 0.4844], ["N", 0.6667, 0.6667, 0.4844], ["N", 0.8333, 1.0, 0.4844], ["N", 0.6667, 0.1667, 0.4844], ["N", 0.8333, 0.5, 0.4844], ["N", 0.0, 0.8333, 0.4844], ["N", 1.0, 0.3333, 0.4844], ["Ga", 0.1667, 0.6667, 0.4417], ["Ga", 0.3333, 1.0, 0.4417], ["Ga", 0.1667, 0.1667, 0.4417], ["Ga", 0.3333, 0.5, 0.4417], ["Ga", 0.5, 0.8333, 0.4417], ["Ga", 0.5, 0.3333, 0.4417], ["Ga", 0.6667, 0.6667, 0.4417], ["Ga", 0.8333, 1.0, 0.4417], ["Ga", 0.6667, 0.1667, 0.4417], ["Ga", 0.8333, 0.5, 0.4417], ["Ga", 0.0, 0.8333, 0.4417], ["Ga", 1.0, 0.3333, 0.4417], ["N", 0.0, 0.5, 0.4278], ["N", 0.1667, 0.8333, 0.4278], ["N", 0.0, 0.0, 0.4278], ["N", 0.1667, 0.3333, 0.4278], ["N", 0.3333, 0.6667, 0.4278], ["N", 0.3333, 0.1667, 0.4278], ["N", 0.5, 0.5, 0.4278], ["N", 0.6667, 0.8333, 0.4278], ["N", 0.5, 0.0, 0.4278], ["N", 0.6667, 0.3333, 0.4278], ["N", 0.8333, 0.6667, 0.4278], ["N", 0.8333, 0.1667, 0.4278], ["Ga", 0.0, 0.5, 0.3851], ["Ga", 0.1667, 0.8333, 0.3851], ["Ga", 0.0, 0.0, 0.3851], ["Ga", 0.1667, 0.3333, 0.3851], ["Ga", 0.3333, 0.6667, 0.3851], ["Ga", 0.3333, 0.1667, 0.3851], ["Ga", 0.5, 0.5, 0.3851], ["Ga", 0.6667, 0.8333, 0.3851], ["Ga", 0.5, 0.0, 0.3851], ["Ga", 0.6667, 0.3333, 0.3851], ["Ga", 0.8333, 0.6667, 0.3851], ["Ga", 0.8333, 0.1667, 0.3851], ["N", 0.1667, 0.6667, 0.3711], ["N", 0.3333, 1.0, 0.3711], ["N", 0.1667, 0.1667, 0.3711], ["N", 0.3333, 0.5, 0.3711], ["N", 0.5, 0.8333, 0.3711], ["N", 0.5, 0.3333, 0.3711], ["N", 0.6667, 0.6667, 0.3711], ["N", 0.8333, 1.0, 0.3711], ["N", 0.6667, 0.1667, 0.3711], ["N", 0.8333, 0.5, 0.3711], ["N", 0.0, 0.8333, 0.3711], ["N", 1.0, 0.3333, 0.3711], ["H", 0.3333, 1.0, 0.3489], ["H", 0.1667, 0.1667, 0.3489], ["H", 0.3333, 0.5, 0.3489], ["H", 0.5, 0.8333, 0.3489], ["H", 0.6667, 0.6667, 0.3489], ["H", 0.6667, 0.1667, 0.3489], ["H", 0.8333, 0.5, 0.3489], ["H", 0.0, 0.8333, 0.3489], ["H", 1.0, 0.3333, 0.3489], ["Ga", 0.0062, 0.5013, 0.0016], ["Ga", 0.1733, 0.8301, 0.9994], ["Ga", 0.0073, 0.004, 0.9999], ["Ga", 0.1777, 0.3346, 0.0003], ["Ga", 0.3419, 0.6682, 0.0001], ["Ga", 0.3393, 0.1643, 0.9975], ["Ga", 0.5114, 0.5082, 0.001], ["Ga", 0.6745, 0.84, 0.9998], ["Ga", 0.5035, 0.998, 0.0014], ["Ga", 0.6688, 0.3355, 0.0004], ["Ga", 0.8402, 0.6698, 0.001], ["Ga", 0.8373, 0.1717, 0.0027], ["N", 0.1723, 0.6651, 0.0146], ["N", 0.3367, 0.9996, 0.0138], ["N", 0.1751, 0.1673, 0.0137], ["N", 0.3404, 0.5012, 0.0145], ["N", 0.5062, 0.8337, 0.015], ["N", 0.5027, 0.335, 0.0129], ["N", 0.6738, 0.6736, 0.0152], ["N", 0.8411, 0.0052, 0.0142], ["N", 0.6683, 0.1688, 0.0145], ["N", 0.8375, 0.4991, 0.0141], ["N", 0.01, 0.8384, 0.0132], ["N", 0.0096, 0.3353, 0.0139], ["Ga", 0.1678, 0.667, 0.0569], ["Ga", 0.3333, 0.0, 0.0563], ["Ga", 0.1681, 0.1666, 0.0563], ["Ga", 0.3342, 0.5004, 0.0568], ["Ga", 0.5008, 0.833, 0.057], ["Ga", 0.4996, 0.3331, 0.0562], ["Ga", 0.6673, 0.6678, 0.057], ["Ga", 0.8341, 0.9998, 0.0568], ["Ga", 0.6662, 0.1668, 0.0571], ["Ga", 0.8336, 0.4998, 0.0568], ["Ga", 0.0018, 0.8344, 0.0562], ["Ga", 0.002, 0.334, 0.0569], ["N", 0.0, 0.5, 0.0706], ["N", 0.1667, 0.8333, 0.0706], ["N", 0.0, 0.0, 0.0706], ["N", 0.1667, 0.3333, 0.0706], ["N", 0.3333, 0.6667, 0.0706], ["N", 0.3333, 0.1667, 0.0706], ["N", 0.5, 0.5, 0.0706], ["N", 0.6667, 0.8333, 0.0706], ["N", 0.5, 0.0, 0.0706], ["N", 0.6667, 0.3333, 0.0706], ["N", 0.8333, 0.6667, 0.0706], ["N", 0.8333, 0.1667, 0.0706], ["Ga", 0.0, 0.5, 0.1132], ["Ga", 0.1667, 0.8333, 0.1132], ["Ga", 0.0, 0.0, 0.1132], ["Ga", 0.1667, 0.3333, 0.1132], ["Ga", 0.3333, 0.6667, 0.1132], ["Ga", 0.3333, 0.1667, 0.1132], ["Ga", 0.5, 0.5, 0.1132], ["Ga", 0.6667, 0.8333, 0.1132], ["Ga", 0.5, 0.0, 0.1132], ["Ga", 0.6667, 0.3333, 0.1132], ["Ga", 0.8333, 0.6667, 0.1132], ["Ga", 0.8333, 0.1667, 0.1132], ["N", 0.1667, 0.6667, 0.1272], ["N", 0.3333, 1.0, 0.1272], ["N", 0.1667, 0.1667, 0.1272], ["N", 0.3333, 0.5, 0.1272], ["N", 0.5, 0.8333, 0.1272], ["N", 0.5, 0.3333, 0.1272], ["N", 0.6667, 0.6667, 0.1272], ["N", 0.8333, 1.0, 0.1272], ["N", 0.6667, 0.1667, 0.1272], ["N", 0.8333, 0.5, 0.1272], ["N", 0.0, 0.8333, 0.1272], ["N", 1.0, 0.3333, 0.1272], ["Ga", 0.1667, 0.6667, 0.1698], ["Ga", 0.3333, 1.0, 0.1698], ["Ga", 0.1667, 0.1667, 0.1698], ["Ga", 0.3333, 0.5, 0.1698], ["Ga", 0.5, 0.8333, 0.1698], ["Ga", 0.5, 0.3333, 0.1698], ["Ga", 0.6667, 0.6667, 0.1698], ["Ga", 0.8333, 1.0, 0.1698], ["Ga", 0.6667, 0.1667, 0.1698], ["Ga", 0.8333, 0.5, 0.1698], ["Ga", 0.0, 0.8333, 0.1698], ["Ga", 1.0, 0.3333, 0.1698], ["N", 0.0, 0.5, 0.1838], ["N", 0.1667, 0.8333, 0.1838], ["N", 0.0, 0.0, 0.1838], ["N", 0.1667, 0.3333, 0.1838], ["N", 0.3333, 0.6667, 0.1838], ["N", 0.3333, 0.1667, 0.1838], ["N", 0.5, 0.5, 0.1838], ["N", 0.6667, 0.8333, 0.1838], ["N", 0.5, 0.0, 0.1838], ["N", 0.6667, 0.3333, 0.1838], ["N", 0.8333, 0.6667, 0.1838], ["N", 0.8333, 0.1667, 0.1838], ["Ga", 0.0, 0.5, 0.2264], ["Ga", 0.1667, 0.8333, 0.2264], ["Ga", 0.0, 0.0, 0.2264], ["Ga", 0.1667, 0.3333, 0.2264], ["Ga", 0.3333, 0.6667, 0.2264], ["Ga", 0.3333, 0.1667, 0.2264], ["Ga", 0.5, 0.5, 0.2264], ["Ga", 0.6667, 0.8333, 0.2264], ["Ga", 0.5, 0.0, 0.2264], ["Ga", 0.6667, 0.3333, 0.2264], ["Ga", 0.8333, 0.6667, 0.2264], ["Ga", 0.8333, 0.1667, 0.2264], ["N", 0.1667, 0.6667, 0.2404], ["N", 0.3333, 1.0, 0.2404], ["N", 0.1667, 0.1667, 0.2404], ["N", 0.3333, 0.5, 0.2404], ["N", 0.5, 0.8333, 0.2404], ["N", 0.5, 0.3333, 0.2404], ["N", 0.6667, 0.6667, 0.2404], ["N", 0.8333, 1.0, 0.2404], ["N", 0.6667, 0.1667, 0.2404], ["N", 0.8333, 0.5, 0.2404], ["N", 0.0, 0.8333, 0.2404], ["N", 1.0, 0.3333, 0.2404], ["H", 0.3333, 1.0, 0.2626], ["H", 0.1667, 0.1667, 0.2626], ["H", 0.3333, 0.5, 0.2626], ["H", 0.5, 0.8333, 0.2626], ["H", 0.6667, 0.6667, 0.2626], ["H", 0.6667, 0.1667, 0.2626], ["H", 0.8333, 0.5, 0.2626], ["H", 0.0, 0.8333, 0.2626], ["H", 1.0, 0.3333, 0.2626], ["N", 0.4711, 0.8532, 0.9057], ["O", 0.227, 0.3406, 0.9598], ["O", 0.8412, 0.9453, 0.8118], ["O", 0.1984, 0.6338, 0.9077], ["O", 0.4439, 0.0905, 0.7005], ["O", 0.9833, 0.0209, 0.6549], ["O", 0.2963, 0.6464, 0.8565], ["Al", 0.7278, 0.7842, 0.7181], ["Al", 0.7048, 0.7564, 0.8777], ["O", 0.7218, 0.1186, 0.8721], ["Al", 0.6998, 0.6947, 0.9467], ["O", 0.9594, 0.632, 0.8855], ["Al", 0.884, 0.2372, 0.8865], ["O", 0.3327, 0.4239, 0.7998], ["N", 0.8748, 0.1078, 0.7568], ["N", 0.8259, 0.1597, 0.653], ["Al", 0.3571, 0.3157, 0.738], ["O", 0.364, 0.9077, 0.7539], ["O", 0.8028, 0.9307, 0.8666], ["Al", 0.2762, 0.7328, 0.7686], ["Al", 0.8455, 0.94, 0.7733], ["Al", 0.9099, 0.8693, 0.8368], ["Al", 0.3418, 0.8075, 0.6632], ["Al", 0.9008, 0.2461, 0.7857], ["O", 0.6774, 0.8362, 0.6504], ["Zr", 0.6172, 0.4005, 0.7725], ["O", 0.5607, 0.9066, 0.8435], ["Al", 0.5996, 0.2233, 0.7181], ["O", 0.6048, 0.5243, 0.8023], ["O", 0.3551, 0.503, 0.9079], ["O", 0.749, 0.9548, 0.7046], ["O", 0.886, 0.7836, 0.7102], ["O", 0.0645, 0.3469, 0.8058], ["O", 0.1764, 0.7899, 0.6528], ["Al", 0.1277, 0.6144, 0.872], ["Al", 0.2034, 0.8489, 0.8203], ["Al", 0.5133, 0.2685, 0.9358], ["Al", 0.2914, 0.2994, 0.8276], ["Al", 0.0672, 0.8152, 0.8822], ["O", 0.0151, 0.9497, 0.7638], ["O", 0.9067, 0.1155, 0.9118], ["O", 0.0137, 0.0558, 0.9595], ["Al", 0.7622, 0.0311, 0.8393], ["Al", 0.9717, 0.5127, 0.7471], ["O", 0.5583, 0.2286, 0.7992], ["Al", 0.4669, 0.5711, 0.7799], ["Al", 0.1857, 0.1737, 0.9424], ["O", 0.1767, 0.9129, 0.9099], ["Al", 0.3287, 0.9187, 0.7169], ["N", 0.6892, 0.862, 0.9574], ["N", 0.3465, 0.6577, 0.9585], ["O", 0.5173, 0.5143, 0.6526], ["O", 0.5868, 0.6444, 0.6986], ["Al", 0.3624, 0.5065, 0.9459], ["Al", 0.0715, 0.3446, 0.8436], ["Al", 0.4475, 0.081, 0.7734], ["O", 0.157, 0.1479, 0.8141], ["O", 0.3574, 0.3329, 0.6994], ["O", 0.022, 0.9354, 0.8691], ["O", 0.4029, 0.2953, 0.8553], ["Al", 0.513, 0.836, 0.9441], ["N", 0.3395, 0.152, 0.9554], ["O", 0.0157, 0.3802, 0.7566], ["O", 0.2333, 0.3708, 0.856], ["Al", 0.0378, 0.2026, 0.734], ["O", 0.9887, 0.504, 0.6528], ["Al", 0.4227, 0.7513, 0.8297], ["O", 0.6035, 0.2827, 0.6525], ["O", 0.5215, 0.6982, 0.8083], ["O", 0.7293, 0.7134, 0.9108], ["Al", 0.535, 0.678, 0.664], ["O", 0.1934, 0.7982, 0.9601], ["Al", 0.8117, 0.9984, 0.6666], ["O", 0.6727, 0.3286, 0.9586], ["O", 0.5305, 0.6535, 0.8651], ["Al", 0.7336, 0.0809, 0.731], ["Al", 0.4557, 0.128, 0.6628], ["Al", 0.1317, 0.0088, 0.7942], ["O", 0.8353, 0.187, 0.9617], ["O", 0.2885, 0.0013, 0.7968], ["O", 0.831, 0.3408, 0.9096], ["O", 0.1997, 0.2961, 0.7522], ["O", 0.4264, 0.2119, 0.7523], ["O", 0.9587, 0.5253, 0.7082], ["Al", 0.5444, 0.9921, 0.8758], ["Al", 0.9977, 0.0711, 0.8841], ["O", 0.9703, 0.1768, 0.859], ["Al", 0.8387, 0.3425, 0.9468], ["O", 0.1707, 0.3357, 0.6493], ["O", 0.0423, 0.8542, 0.8162], ["O", 0.6202, 0.3896, 0.712], ["O", 0.3207, 0.5973, 0.7663], ["Al", 0.3826, 0.663, 0.89], ["O", 0.8288, 0.6755, 0.9627], ["O", 0.7556, 0.2211, 0.7074], ["O", 0.1756, 0.1905, 0.9039], ["O", 0.769, 0.7013, 0.8465], ["O", 0.1722, 0.7883, 0.8564], ["O", 0.0444, 0.2778, 0.6997], ["O", 0.4572, 0.9779, 0.6486], ["O", 0.0047, 0.4915, 0.9598], ["O", 0.4922, 0.9693, 0.9618], ["Al", 0.1717, 0.6377, 0.945], ["O", 0.3868, 0.6848, 0.6495], ["O", 0.5037, 0.1386, 0.91], ["O", 0.492, 0.0994, 0.8548], ["O", 0.6881, 0.355, 0.8594], ["O", 0.529, 0.542, 0.96], ["O", 0.1026, 0.6655, 0.7617], ["O", 0.3593, 0.7999, 0.6996], ["O", 0.4934, 0.4776, 0.7514], ["Al", 0.5124, 0.2486, 0.8757], ["Zr", 0.1711, 0.1976, 0.6746], ["Al", 0.6016, 0.6265, 0.8309], ["Al", 0.5379, 0.4586, 0.6899], ["Al", 0.6455, 0.21, 0.8312], ["Al", 0.1889, 0.419, 0.7768], ["O", 0.8578, 0.6685, 0.6536], ["N", 0.7724, 0.1722, 0.8147], ["Al", 0.851, 0.4535, 0.8777], ["Al", 0.3292, 0.3496, 0.8864], ["O", 0.09, 0.0891, 0.7144], ["Zr", 0.919, 0.331, 0.6788], ["Zr", 0.341, 0.9678, 0.9315], ["O", 0.6047, 0.1181, 0.7489], ["O", 0.304, 0.7742, 0.8069], ["O", 0.71, 0.7963, 0.7554], ["O", 0.1515, 0.8693, 0.7105], ["O", 0.3061, 0.1408, 0.6514], ["Al", 0.0386, 0.9187, 0.7263], ["N", 0.9943, 0.4254, 0.865], ["Al", 0.8493, 0.0417, 0.9463], ["O", 0.8071, 0.4514, 0.7639], ["O", 0.4833, 0.3498, 0.9059], ["Zr", 0.9972, 0.686, 0.6812]]}, "structure_after_r2scan": {"lattice_angstrom": [[9.567, 5.524, 0.0], [-9.567, 5.524, 0.0], [0.0, 0.0, 45.882]], "sites_fractional": [["Ga", 0.9947, 0.4987, 0.6126], ["Ga", 0.1632, 0.8286, 0.6121], ["Ga", 0.9936, 0.9999, 0.6135], ["Ga", 0.1621, 0.3338, 0.6098], ["Ga", 0.3346, 0.6622, 0.609], ["Ga", 0.323, 0.1627, 0.6101], ["Ga", 0.4978, 0.4943, 0.6119], ["Ga", 0.667, 0.8346, 0.6089], ["Ga", 0.4967, 0.9978, 0.6089], ["Ga", 0.6564, 0.3246, 0.6135], ["Ga", 0.8306, 0.6636, 0.6137], ["Ga", 0.8297, 0.1676, 0.6126], ["N", 0.1654, 0.663, 0.5978], ["N", 0.3263, 0.9966, 0.5969], ["N", 0.1583, 0.163, 0.5973], ["N", 0.3343, 0.4974, 0.5969], ["N", 0.499, 0.8325, 0.5961], ["N", 0.4929, 0.329, 0.5976], ["N", 0.6648, 0.6639, 0.5981], ["N", 0.8321, 0.0007, 0.597], ["N", 0.6625, 0.1644, 0.597], ["N", 0.8248, 0.4946, 0.5988], ["N", 0.9981, 0.8335, 0.5994], ["N", 0.9959, 0.3348, 0.5972], ["Ga", 0.1659, 0.6658, 0.5551], ["Ga", 0.3319, 0.9994, 0.5547], ["Ga", 0.1651, 0.1656, 0.5549], ["Ga", 0.3339, 0.4993, 0.5545], ["Ga", 0.5003, 0.8337, 0.554], ["Ga", 0.4998, 0.333, 0.5552], ["Ga", 0.667, 0.6658, 0.5553], ["Ga", 0.8342, 0.0011, 0.5549], ["Ga", 0.667, 0.1673, 0.555], ["Ga", 0.8317, 0.4989, 0.556], ["Ga", 0.9997, 0.8338, 0.556], ["Ga", 0.999, 0.3337, 0.5552], ["N", 0.0, 0.5, 0.541], ["N", 0.1667, 0.8333, 0.541], ["N", 0.0, 0.0, 0.541], ["N", 0.1667, 0.3333, 0.541], ["N", 0.3333, 0.6667, 0.541], ["N", 0.3333, 0.1667, 0.541], ["N", 0.5, 0.5, 0.541], ["N", 0.6667, 0.8333, 0.541], ["N", 0.5, 0.0, 0.541], ["N", 0.6667, 0.3333, 0.541], ["N", 0.8333, 0.6667, 0.541], ["N", 0.8333, 0.1667, 0.541], ["Ga", 0.0, 0.5, 0.4983], ["Ga", 0.1667, 0.8333, 0.4983], ["Ga", 0.0, 0.0, 0.4983], ["Ga", 0.1667, 0.3333, 0.4983], ["Ga", 0.3333, 0.6667, 0.4983], ["Ga", 0.3333, 0.1667, 0.4983], ["Ga", 0.5, 0.5, 0.4983], ["Ga", 0.6667, 0.8333, 0.4983], ["Ga", 0.5, 0.0, 0.4983], ["Ga", 0.6667, 0.3333, 0.4983], ["Ga", 0.8333, 0.6667, 0.4983], ["Ga", 0.8333, 0.1667, 0.4983], ["N", 0.1667, 0.6667, 0.4844], ["N", 0.3333, 1.0, 0.4844], ["N", 0.1667, 0.1667, 0.4844], ["N", 0.3333, 0.5, 0.4844], ["N", 0.5, 0.8333, 0.4844], ["N", 0.5, 0.3333, 0.4844], ["N", 0.6667, 0.6667, 0.4844], ["N", 0.8333, 1.0, 0.4844], ["N", 0.6667, 0.1667, 0.4844], ["N", 0.8333, 0.5, 0.4844], ["N", 0.0, 0.8333, 0.4844], ["N", 1.0, 0.3333, 0.4844], ["Ga", 0.1667, 0.6667, 0.4417], ["Ga", 0.3333, 1.0, 0.4417], ["Ga", 0.1667, 0.1667, 0.4417], ["Ga", 0.3333, 0.5, 0.4417], ["Ga", 0.5, 0.8333, 0.4417], ["Ga", 0.5, 0.3333, 0.4417], ["Ga", 0.6667, 0.6667, 0.4417], ["Ga", 0.8333, 1.0, 0.4417], ["Ga", 0.6667, 0.1667, 0.4417], ["Ga", 0.8333, 0.5, 0.4417], ["Ga", 0.0, 0.8333, 0.4417], ["Ga", 1.0, 0.3333, 0.4417], ["N", 0.0, 0.5, 0.4278], ["N", 0.1667, 0.8333, 0.4278], ["N", 0.0, 0.0, 0.4278], ["N", 0.1667, 0.3333, 0.4278], ["N", 0.3333, 0.6667, 0.4278], ["N", 0.3333, 0.1667, 0.4278], ["N", 0.5, 0.5, 0.4278], ["N", 0.6667, 0.8333, 0.4278], ["N", 0.5, 0.0, 0.4278], ["N", 0.6667, 0.3333, 0.4278], ["N", 0.8333, 0.6667, 0.4278], ["N", 0.8333, 0.1667, 0.4278], ["Ga", 0.0, 0.5, 0.3851], ["Ga", 0.1667, 0.8333, 0.3851], ["Ga", 0.0, 0.0, 0.3851], ["Ga", 0.1667, 0.3333, 0.3851], ["Ga", 0.3333, 0.6667, 0.3851], ["Ga", 0.3333, 0.1667, 0.3851], ["Ga", 0.5, 0.5, 0.3851], ["Ga", 0.6667, 0.8333, 0.3851], ["Ga", 0.5, 0.0, 0.3851], ["Ga", 0.6667, 0.3333, 0.3851], ["Ga", 0.8333, 0.6667, 0.3851], ["Ga", 0.8333, 0.1667, 0.3851], ["N", 0.1667, 0.6667, 0.3711], ["N", 0.3333, 1.0, 0.3711], ["N", 0.1667, 0.1667, 0.3711], ["N", 0.3333, 0.5, 0.3711], ["N", 0.5, 0.8333, 0.3711], ["N", 0.5, 0.3333, 0.3711], ["N", 0.6667, 0.6667, 0.3711], ["N", 0.8333, 1.0, 0.3711], ["N", 0.6667, 0.1667, 0.3711], ["N", 0.8333, 0.5, 0.3711], ["N", 0.0, 0.8333, 0.3711], ["N", 1.0, 0.3333, 0.3711], ["H", 0.3333, 1.0, 0.3489], ["H", 0.1667, 0.1667, 0.3489], ["H", 0.3333, 0.5, 0.3489], ["H", 0.5, 0.8333, 0.3489], ["H", 0.6667, 0.6667, 0.3489], ["H", 0.6667, 0.1667, 0.3489], ["H", 0.8333, 0.5, 0.3489], ["H", 0.0, 0.8333, 0.3489], ["H", 1.0, 0.3333, 0.3489], ["Ga", 0.004, 0.5017, 0.0013], ["Ga", 0.1713, 0.8307, 0.9992], ["Ga", 0.0051, 0.005, 0.9996], ["Ga", 0.1759, 0.3353, 0.0002], ["Ga", 0.3394, 0.6688, 0.9998], ["Ga", 0.3365, 0.1646, 0.9973], ["Ga", 0.5091, 0.5091, 0.0007], ["Ga", 0.672, 0.8408, 0.9995], ["Ga", 0.5014, 0.9988, 0.0011], ["Ga", 0.666, 0.3357, 0.0002], ["Ga", 0.838, 0.6703, 0.0004], ["Ga", 0.8355, 0.1726, 0.0025], ["N", 0.1702, 0.6656, 0.0145], ["N", 0.3349, 0.0002, 0.0137], ["N", 0.1729, 0.168, 0.0136], ["N", 0.3387, 0.5019, 0.0144], ["N", 0.504, 0.8344, 0.0149], ["N", 0.5007, 0.3359, 0.0128], ["N", 0.672, 0.6743, 0.015], ["N", 0.8392, 0.006, 0.0141], ["N", 0.6666, 0.1695, 0.0144], ["N", 0.8355, 0.4997, 0.0139], ["N", 0.0078, 0.839, 0.013], ["N", 0.008, 0.3362, 0.0139], ["Ga", 0.1676, 0.667, 0.0567], ["Ga", 0.3331, 0.0001, 0.0562], ["Ga", 0.1679, 0.1667, 0.0562], ["Ga", 0.3341, 0.5006, 0.0566], ["Ga", 0.5006, 0.833, 0.0568], ["Ga", 0.4994, 0.3333, 0.056], ["Ga", 0.6671, 0.668, 0.0568], ["Ga", 0.8339, 0.9999, 0.0567], ["Ga", 0.6659, 0.1668, 0.0569], ["Ga", 0.8334, 0.5, 0.0566], ["Ga", 0.0016, 0.8345, 0.056], ["Ga", 0.0019, 0.3341, 0.0568], ["N", 0.0, 0.5, 0.0706], ["N", 0.1667, 0.8333, 0.0706], ["N", 0.0, 0.0, 0.0706], ["N", 0.1667, 0.3333, 0.0706], ["N", 0.3333, 0.6667, 0.0706], ["N", 0.3333, 0.1667, 0.0706], ["N", 0.5, 0.5, 0.0706], ["N", 0.6667, 0.8333, 0.0706], ["N", 0.5, 0.0, 0.0706], ["N", 0.6667, 0.3333, 0.0706], ["N", 0.8333, 0.6667, 0.0706], ["N", 0.8333, 0.1667, 0.0706], ["Ga", 0.0, 0.5, 0.1132], ["Ga", 0.1667, 0.8333, 0.1132], ["Ga", 0.0, 0.0, 0.1132], ["Ga", 0.1667, 0.3333, 0.1132], ["Ga", 0.3333, 0.6667, 0.1132], ["Ga", 0.3333, 0.1667, 0.1132], ["Ga", 0.5, 0.5, 0.1132], ["Ga", 0.6667, 0.8333, 0.1132], ["Ga", 0.5, 0.0, 0.1132], ["Ga", 0.6667, 0.3333, 0.1132], ["Ga", 0.8333, 0.6667, 0.1132], ["Ga", 0.8333, 0.1667, 0.1132], ["N", 0.1667, 0.6667, 0.1272], ["N", 0.3333, 1.0, 0.1272], ["N", 0.1667, 0.1667, 0.1272], ["N", 0.3333, 0.5, 0.1272], ["N", 0.5, 0.8333, 0.1272], ["N", 0.5, 0.3333, 0.1272], ["N", 0.6667, 0.6667, 0.1272], ["N", 0.8333, 1.0, 0.1272], ["N", 0.6667, 0.1667, 0.1272], ["N", 0.8333, 0.5, 0.1272], ["N", 0.0, 0.8333, 0.1272], ["N", 1.0, 0.3333, 0.1272], ["Ga", 0.1667, 0.6667, 0.1698], ["Ga", 0.3333, 1.0, 0.1698], ["Ga", 0.1667, 0.1667, 0.1698], ["Ga", 0.3333, 0.5, 0.1698], ["Ga", 0.5, 0.8333, 0.1698], ["Ga", 0.5, 0.3333, 0.1698], ["Ga", 0.6667, 0.6667, 0.1698], ["Ga", 0.8333, 1.0, 0.1698], ["Ga", 0.6667, 0.1667, 0.1698], ["Ga", 0.8333, 0.5, 0.1698], ["Ga", 0.0, 0.8333, 0.1698], ["Ga", 1.0, 0.3333, 0.1698], ["N", 0.0, 0.5, 0.1838], ["N", 0.1667, 0.8333, 0.1838], ["N", 0.0, 0.0, 0.1838], ["N", 0.1667, 0.3333, 0.1838], ["N", 0.3333, 0.6667, 0.1838], ["N", 0.3333, 0.1667, 0.1838], ["N", 0.5, 0.5, 0.1838], ["N", 0.6667, 0.8333, 0.1838], ["N", 0.5, 0.0, 0.1838], ["N", 0.6667, 0.3333, 0.1838], ["N", 0.8333, 0.6667, 0.1838], ["N", 0.8333, 0.1667, 0.1838], ["Ga", 0.0, 0.5, 0.2264], ["Ga", 0.1667, 0.8333, 0.2264], ["Ga", 0.0, 0.0, 0.2264], ["Ga", 0.1667, 0.3333, 0.2264], ["Ga", 0.3333, 0.6667, 0.2264], ["Ga", 0.3333, 0.1667, 0.2264], ["Ga", 0.5, 0.5, 0.2264], ["Ga", 0.6667, 0.8333, 0.2264], ["Ga", 0.5, 0.0, 0.2264], ["Ga", 0.6667, 0.3333, 0.2264], ["Ga", 0.8333, 0.6667, 0.2264], ["Ga", 0.8333, 0.1667, 0.2264], ["N", 0.1667, 0.6667, 0.2404], ["N", 0.3333, 1.0, 0.2404], ["N", 0.1667, 0.1667, 0.2404], ["N", 0.3333, 0.5, 0.2404], ["N", 0.5, 0.8333, 0.2404], ["N", 0.5, 0.3333, 0.2404], ["N", 0.6667, 0.6667, 0.2404], ["N", 0.8333, 1.0, 0.2404], ["N", 0.6667, 0.1667, 0.2404], ["N", 0.8333, 0.5, 0.2404], ["N", 0.0, 0.8333, 0.2404], ["N", 1.0, 0.3333, 0.2404], ["H", 0.3333, 1.0, 0.2626], ["H", 0.1667, 0.1667, 0.2626], ["H", 0.3333, 0.5, 0.2626], ["H", 0.5, 0.8333, 0.2626], ["H", 0.6667, 0.6667, 0.2626], ["H", 0.6667, 0.1667, 0.2626], ["H", 0.8333, 0.5, 0.2626], ["H", 0.0, 0.8333, 0.2626], ["H", 1.0, 0.3333, 0.2626], ["N", 0.4622, 0.8553, 0.9057], ["O", 0.2235, 0.3421, 0.9597], ["O", 0.8313, 0.949, 0.8119], ["O", 0.1901, 0.6349, 0.9075], ["O", 0.4341, 0.0911, 0.7005], ["O", 0.9784, 0.0227, 0.6546], ["O", 0.2856, 0.6486, 0.8563], ["Al", 0.7168, 0.7879, 0.7184], ["Al", 0.6949, 0.7586, 0.8777], ["O", 0.7128, 0.1196, 0.8725], ["Al", 0.6951, 0.6959, 0.9465], ["O", 0.9492, 0.6337, 0.886], ["Al", 0.8753, 0.2392, 0.8864], ["O", 0.3199, 0.4244, 0.7995], ["N", 0.8631, 0.1109, 0.7567], ["N", 0.8233, 0.1618, 0.6528], ["Al", 0.3453, 0.3188, 0.7385], ["O", 0.3517, 0.9098, 0.7539], ["O", 0.7935, 0.9324, 0.8663], ["Al", 0.2629, 0.7347, 0.7687], ["Al", 0.8347, 0.9441, 0.7734], ["Al", 0.8985, 0.8733, 0.8372], ["Al", 0.3338, 0.8085, 0.6635], ["Al", 0.8878, 0.2472, 0.786], ["O", 0.6729, 0.838, 0.6503], ["Zr", 0.6052, 0.4033, 0.7731], ["O", 0.5498, 0.9082, 0.8437], ["Al", 0.5874, 0.2255, 0.7187], ["O", 0.5921, 0.5264, 0.8027], ["O", 0.3469, 0.5052, 0.9077], ["O", 0.7382, 0.9574, 0.7045], ["O", 0.874, 0.7871, 0.7102], ["O", 0.0523, 0.349, 0.8059], ["O", 0.1693, 0.7908, 0.6525], ["Al", 0.117, 0.6155, 0.8719], ["Al", 0.191, 0.8512, 0.8203], ["Al", 0.5068, 0.2688, 0.9356], ["Al", 0.2815, 0.3023, 0.8277], ["Al", 0.057, 0.8164, 0.8824], ["O", 0.004, 0.9527, 0.7639], ["O", 0.9001, 0.1176, 0.9119], ["O", 0.0095, 0.0568, 0.9594], ["Al", 0.7519, 0.0338, 0.8393], ["Al", 0.9595, 0.5145, 0.7473], ["O", 0.5454, 0.2307, 0.7992], ["Al", 0.4529, 0.5724, 0.7801], ["Al", 0.1809, 0.1754, 0.9422], ["O", 0.1701, 0.9143, 0.9098], ["Al", 0.3169, 0.9206, 0.717], ["N", 0.6847, 0.8633, 0.9572], ["N", 0.3414, 0.6595, 0.9582], ["O", 0.5121, 0.5175, 0.6529], ["O", 0.5755, 0.6481, 0.699], ["Al", 0.3575, 0.5083, 0.9456], ["Al", 0.0618, 0.3475, 0.8437], ["Al", 0.4348, 0.0831, 0.7734], ["O", 0.1465, 0.1506, 0.8143], ["O", 0.3468, 0.336, 0.6999], ["O", 0.0126, 0.9374, 0.8695], ["O", 0.3934, 0.2977, 0.8553], ["Al", 0.5078, 0.8381, 0.9438], ["N", 0.3336, 0.152, 0.9552], ["O", 0.0039, 0.3822, 0.7564], ["O", 0.2237, 0.3736, 0.856], ["Al", 0.0258, 0.2079, 0.7339], ["O", 0.9811, 0.503, 0.6528], ["Al", 0.4106, 0.755, 0.8295], ["O", 0.6009, 0.2799, 0.6516], ["O", 0.508, 0.6995, 0.8084], ["O", 0.7212, 0.714, 0.9105], ["Al", 0.5292, 0.6814, 0.6641], ["O", 0.1874, 0.7988, 0.9599], ["Al", 0.8066, 0.0001, 0.667], ["O", 0.6665, 0.328, 0.9584], ["O", 0.5204, 0.6553, 0.8654], ["Al", 0.7205, 0.082, 0.7313], ["Al", 0.4509, 0.1299, 0.6629], ["Al", 0.1193, 0.0112, 0.7944], ["O", 0.831, 0.1885, 0.9617], ["O", 0.2757, 0.003, 0.7966], ["O", 0.8228, 0.3422, 0.9096], ["O", 0.1876, 0.2991, 0.7521], ["O", 0.416, 0.2149, 0.7519], ["O", 0.948, 0.5274, 0.7083], ["Al", 0.5358, 0.9951, 0.8759], ["Al", 0.991, 0.0749, 0.8841], ["O", 0.9619, 0.1794, 0.8591], ["Al", 0.833, 0.343, 0.9467], ["O", 0.171, 0.3378, 0.6491], ["O", 0.03, 0.8567, 0.8163], ["O", 0.6094, 0.3909, 0.7111], ["O", 0.3072, 0.599, 0.7663], ["Al", 0.3731, 0.6649, 0.8896], ["O", 0.8245, 0.6766, 0.9622], ["O", 0.7425, 0.2212, 0.7074], ["O", 0.1689, 0.1932, 0.9039], ["O", 0.758, 0.7039, 0.8463], ["O", 0.1603, 0.7892, 0.8563], ["O", 0.0356, 0.2811, 0.6991], ["O", 0.4504, 0.9781, 0.6487], ["O", 0.9998, 0.4918, 0.9597], ["O", 0.4872, 0.9708, 0.9616], ["Al", 0.1657, 0.6388, 0.9446], ["O", 0.3817, 0.6881, 0.6495], ["O", 0.4952, 0.139, 0.9098], ["O", 0.482, 0.1015, 0.8547], ["O", 0.6786, 0.3568, 0.8596], ["O", 0.5243, 0.5444, 0.9598], ["O", 0.0897, 0.6685, 0.7615], ["O", 0.3441, 0.7991, 0.6999], ["O", 0.4824, 0.481, 0.7514], ["Al", 0.5025, 0.2506, 0.8756], ["Zr", 0.1635, 0.1989, 0.6752], ["Al", 0.59, 0.6298, 0.831], ["Al", 0.5263, 0.463, 0.6908], ["Al", 0.6345, 0.2121, 0.8309], ["Al", 0.1757, 0.4207, 0.7768], ["O", 0.8544, 0.6725, 0.6531], ["N", 0.7593, 0.1721, 0.8146], ["Al", 0.8416, 0.4555, 0.8779], ["Al", 0.3204, 0.3521, 0.8862], ["O", 0.0759, 0.0908, 0.7144], ["Zr", 0.9063, 0.3317, 0.6793], ["Zr", 0.3344, 0.9671, 0.9311], ["O", 0.5922, 0.1195, 0.7491], ["O", 0.2915, 0.777, 0.8068], ["O", 0.6987, 0.8016, 0.7555], ["O", 0.1404, 0.8735, 0.7101], ["O", 0.3017, 0.1433, 0.6513], ["Al", 0.0264, 0.9211, 0.7264], ["N", 0.9838, 0.4274, 0.865], ["Al", 0.8447, 0.0431, 0.9462], ["O", 0.7936, 0.4519, 0.7636], ["O", 0.4738, 0.3504, 0.9061], ["Zr", 0.9903, 0.6883, 0.6815]]}, "definitions": "The barrier for holes is the channel's valence edge less the insulator's, and that for electrons is the insulator's conduction edge less the channel's. By our own rule, the glass's valence edge passes over one filled level for every 20 anions, which in oxides usually puts it 0.2 to 0.7 eV under the highest, and with nitrogen can put it further. Its conduction edge passes over up to as many empty levels that are spread over fewer than ten atoms.", "run_times": ["r²SCAN and HSE06 on the channel's crystal (4 atoms): 11 s on 16 vCPUs (Intel Xeon).", "melt, quench and vibrations of the glass with PET-MAD, 6 runs (124 atoms): 1,903 to 2,320 s each on 4 vCPUs (AMD EPYC).", "r²SCAN relaxation of the glass in the DFT code, 6 runs (124 atoms): 121 to 415 s each on 16 vCPUs (AMD EPYC, Intel Xeon).", "levels of the glass in the DFT code, once with HSE06 and twice with dielectric-dependent PBE0, 6 runs (124 atoms): 159 to 319 s each on 16 vCPUs (AMD EPYC, Intel Xeon).", "melt and quench of the insulator on the channel with PET-MAD, 10 runs (303 atoms): 1,510 to 3,004 s each on 16 vCPUs (AMD EPYC).", "r²SCAN relaxation of the stack in the DFT code, 10 runs (393 atoms): 268 to 513 s each on 16 vCPUs (AMD EPYC, Intel Xeon)."]}